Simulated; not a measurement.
{"formula": "Np2CmO6", "space_group": "C2", "property": "orbital make-up of the electronic states", "method": {"name": "r²SCAN+U (U = 1 eV on Np), with Löwdin's projections of the states", "program": "dft", "known_error": "We haven't tested it with a U on an f shell, and without a U another choice of orbitals often changes a share by 10 to 60% of itself, and typically moves a centre by 0.1 eV, or by 0.3 for an early metal's d and 0.7 for a metal's p."}, "notes": ["The DFT code projects the states on free atoms' orbitals, made orthogonal by Löwdin's method, and our own script averages over energy, so counts and shares are approximate.", "A shell's centre is the mean energy of the middle 80% of its filled states, over all its element's atoms, and its marks are the means around their 10% and 90% points. Its count includes its share of the bonds, so a formally empty shell has one too.", "What a shell has below the lowest energy that is counted, as in the 2s bands of N, O and F, is left out, so its count can be short.", "Energies are from the valence-band top, and states are counted down to −12 eV. A shell may have gaps between its marks, so its centre is a mean and needn't be a level. Weight in a distant band can pull a mark far out, and the centre too.", "The U lowers the filled states of the shell that it acts on and raises the empty ones, so these figures depend on its size.", "In reality the 5f states of Np and Cm are much changed by spin–orbit coupling and by correlation, which are left out, so their figures are only a rough guide.", "The shares of the highest filled and the lowest empty state are means over any states that are degenerate with them. Those within 0.3 eV can differ, since a flatter band nearby can outweigh that state.", "The rest of the states lies in shells that aren't named, such as most elements' outer s, or in no orbital, as between the atoms. Most metals' empty p shells aren't projected on, so their neighbours' counts and shares take in part of that weight.", "The d shells of Np and Cm are wide enough to take in part of the neighbours' states, so their weight in the filled states can be too high.", "The remaining notes are on the crystal's structure and ground state.", "Nearly all the compounds of Cm from which the hull is built are copies of like elements' compounds, so a missing competing phase is likelier than usual.", "The ground state's moments on neptunium are the spins alone, without the orbital moments that spin–orbit coupling brings. The real moments on neptunium, and their order, may be quite different, or they may vanish.", "The ground state's two gaps alone don't show whether spin–orbit coupling has inverted the bands.", "With spin–orbit coupling a gap in r²SCAN+U is usually too narrow, unless the bands are inverted, so it needn't be nearer the real one than the gap without.", "r²SCAN+U can choose the wrong magnetic order, or give one to a crystal that really has none.", "With a U, an order of the f orbitals can distort a crystal far more than it really does."], "caution": "The crystal's structure or ground state is in some doubt; see the notes after the results.", "structure": {"cell": {"a": 19.46, "b": 3.926, "c": 6.758, "beta": 110.25}, "sites": [["Np", "4c", 0.0824, 0, 0.4185], ["Np", "4c", 0.0832, 0.4978, 0.9115], ["Cm", "4c", 0.2499, 0, 0.2586], ["O", "4c", 0.033, 0.5035, 0.2021], ["O", "4c", 0.0452, 0.9941, 0.7115], ["O", "4c", 0.1141, 0.0149, 0.117], ["O", "4c", 0.116, 0.4913, 0.6129], ["O", "4c", 0.1961, 0.5085, 0.0246], ["O", "4c", 0.2048, 0.9955, 0.5441]], "relaxed_in": "r²SCAN+U (U = 1 eV on Np)", "starting_structure": "a guess, made by putting other elements into another crystal's structure, with its cell estimated from like compounds, by learned potentials and a fit to DFT's volumes"}, "values": {"filled_shells": {"Np 6d": {"electrons_per_atom": 1.4, "centre_eV": -4.52, "lower_mark_eV": -5.5, "upper_mark_eV": -2.7}, "Np 5f": {"electrons_per_atom": 3.6, "centre_eV": -1.62, "lower_mark_eV": -3.9, "upper_mark_eV": -0.3}, "Cm 6d": {"electrons_per_atom": 1.1, "centre_eV": -3.92, "lower_mark_eV": -5.1, "upper_mark_eV": -2.3}, "Cm 5f": {"electrons_per_atom": 7.1, "centre_eV": -1.42, "lower_mark_eV": -2.9, "upper_mark_eV": -0.7}, "O 2p": {"electrons_per_atom": 4.7, "centre_eV": -3.45, "lower_mark_eV": -5.1, "upper_mark_eV": -1.8}}, "shares_within_0.3_eV_of_the_valence_band_top_percent": {"Np 5f": 51, "O 2p": 25, "Cm 5f": 21, "Np 6d": 1, "Cm 6d": 1, "the rest": 2}, "shares_within_0.3_eV_of_the_conduction_band_bottom_percent": {"Np 5f": 84, "O 2p": 11, "Np 6d": 1, "Cm 5f": 1, "Cm 6d": 1, "the rest": 2}, "shares_of_the_highest_filled_state_percent": {"Np 5f": 52, "O 2p": 34, "Cm 5f": 11, "the rest": 2}, "shares_of_the_lowest_empty_state_percent": {"Np 5f": 79, "O 2p": 14, "Np 6d": 2, "Cm 5f": 1, "Cm 6d": 1, "the rest": 3}, "other_spins_edge_below_the_valence_band_top_eV": 1.7, "other_spins_edge_above_the_conduction_band_bottom_eV": 0.87, "top_and_bottom_have_opposite_spins": false}, "ground_state": {"method": "r²SCAN+U", "program": "dft", "energy_above_hull_meV_per_atom": 17, "magnetic_order": "ferromagnetic"}, "notes_on_the_results": {"notes": ["The remaining notes are on the crystal's structure and ground state.", "The crystal's relaxation began in space group P-3m1 with 9 atoms in the primitive cell, and didn't keep that symmetry.", "The electrons with a U may settle in several states, and the search for others didn't end, so a lower one may have been missed."]}, "run_times": {"this_property": ["r²SCAN+U single point with density of states (36 atoms, 192 k-points, 1,125-point k-mesh for the density of states, spin-polarised): 46 min on 16 vCPUs (Intel Xeon)."]}}